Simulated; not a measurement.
{"formula": "ThNiIn", "space_group": "P-62m", "property": "electron–phonon coupling and superconductivity", "method": {"name": "Harmonic phonons and their coupling to the electrons by linear response in r²SCAN, without spin–orbit coupling, and then the isotropic Eliashberg equations, with an assumed μ* of 0.13, the conventional value (arXiv:cond-mat/9604124), which we take at the phonons' root mean square energy", "program": "dft", "known_error": "In our tests on 39 superconductors it gave 0.3 to 5.5 times the measured transition temperature, and typically 1.3 times, on 20 its λ was typically 1.5 times the value inferred from experiment, and a few metals that hardly superconduct, or don't, got transitions of up to 12 K."}, "notes": ["The mesh of phonons stands for a supercell 12 Å wide. The electrons' smearing of 0.4 eV, with which the phonons were calculated, can hide a weak charge-density wave. For the sums over the Fermi surface, the phonons and their coupling were interpolated onto a much denser mesh.", "Spin–orbit coupling is left out, which may matter with Th.", "In our test, V and two compounds of Ni got three to five times their measured transitions, and other crystals that are rich in V, Cr or Ni may too.", "A transition temperature of zero means that none was found down to 0.1 K.", "Our own script gets the gap at 0 K, which is Δ and not 2Δ, from the isotropic transition by Mitrović's fit, the coherence length from that gap, and the penetration depth from λ and the plasma energy, as means over directions for a crystal without defects."], "caution": "Some of these results are doubtful; see the notes after them.", "structure": {"cell": {"a": 7.325, "c": 4.15}, "sites": [["Th", "3f", 0.4182, 0, 0], ["Ni", "1a", 0, 0, 0], ["Ni", "2d", "1/3", "2/3", 0.5], ["In", "3g", 0.7577, 0, 0.5]], "relaxed_in": "r²SCAN", "starting_structure": "a calculated one from the Materials Project"}, "values": {"electron_phonon_coupling_lambda": 0.42, "lambda_by_the_element_that_moves": {"Th": 0.21, "Ni": 0.11, "In": 0.1}, "three_lowest_branches_share_of_lambda_percent": 32, "most_strongly_coupled_share_of_the_zone_that_gives_half_of_lambda_percent": 39, "superconducting_temperature_K": 0.24, "superconducting_temperature_at_other_mu_star_K": {"0.10": 0.52, "0.16": 0}, "superconducting_temperature_anisotropic_K": 0.4, "superconducting_temperature_by_mcmillans_formula_K": 0.28, "superconducting_temperature_by_allen_and_dynes_formula_K": 0.28, "superconducting_gap_meV": 0.036, "london_penetration_depth_nm": 80, "coherence_length_nm": 1500, "sommerfeld_coefficient_with_phonon_enhancement_mJ_per_K2_per_mol_of_formula_units": 5.6, "states_of_both_spins_at_fermi_level_per_eV_per_atom": 0.56, "plasma_energy_eV": 2.9, "root_mean_square_fermi_speed_1e6_m_per_s": 0.35, "coupling_weighted_logarithmic_mean_phonon_energy_meV": 9.4, "coupling_weighted_root_mean_square_phonon_energy_meV": 11, "lambda_times_mean_square_phonon_energy_meV2": 53, "phonon_energy_below_which_half_of_lambda_lies_meV": 10, "highest_phonon_energy_meV": 27}, "ground_state": {"method": "r²SCAN", "program": "dft", "energy_above_hull_meV_per_atom": 0, "magnetic_order": "none"}, "notes_on_the_results": {"notes": ["The density of states is averaged over much less than 0.1 eV, and a mean over that range differs from it.", "The anisotropic transition temperature is from equations that let the gap vary over the Fermi surface, and follow the density of states away from the Fermi level. At a quarter of that temperature, the middle 90% of the states at the Fermi level have gaps of 0.029 to 0.078 meV, a spread of 97% of their mean. With a transition under 1 K, that spread is unsure, and isn't among the values.", "With an eighth of the points on the mesh for the Fermi surface, λ comes out 1% lower, and the transition within 0.1 K. The density of states on the mesh for the Fermi surface is 4% below the converged one, so λ is probably about as much too low. The figure that is given for the states at the Fermi level is the converged one, and not the mesh's. The phonons' own mesh wasn't refined. At q = (0, 0, 0.5) and q = (0.5, 0, 0.5) in the reciprocal axes of the cell that is given, where a distortion would double the primitive cell, the phonons are merely interpolated, so an instability there could be missed."]}, "run_times": {"this_property": ["r²SCAN single point, 2 runs (9 atoms): 13 s (96 k-points) and 33 s (588 k-points) on 4 vCPUs (Intel Xeon).", "r²SCAN relaxation (9 atoms, 225 k-points, 2 steps): 24 s on 4 vCPUs (Intel Xeon).", "r²SCAN DFPT electron–phonon coupling with its ground state, Boltzmann resistivity and Eliashberg equations (9 atoms, 324 k-points, 12-point q-mesh, 6,144-point fine k- and q-mesh): 9.9 min on 60 vCPUs (Intel Xeon).", "Together these used 10 vCPU-hours."]}}